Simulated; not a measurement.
{"formula": "SrSc(BO3)2", "space_group": "R-3", "property": "orbital make-up of the electronic states", "method": {"name": "r²SCAN, with Löwdin's projections of the states", "program": "our DFT code", "known_error": "In our tests on 61 crystals, our DFT code and VASP agreed within 0.05 eV on a centre and 1 point on a share nine times in ten, but another choice of orbitals often changes a share by 10 to 60% of itself, and typically moves a centre by 0.1 eV, or by 0.3 for an early metal's d and 0.7 for a metal's p."}, "notes": ["Our DFT code projects the states on free atoms' orbitals, made orthogonal by Löwdin's method, and our own script averages over energy, so counts and shares are approximate.", "A shell's centre is the mean energy of the middle 80% of its filled states, over all its element's atoms, and its marks are the means around their 10% and 90% points. Its count includes its share of the bonds, so a formally empty shell has one too.", "What a shell has below the lowest energy that is counted, as in the 2s bands of N, O and F, is left out, so its count can be short.", "Energies are from the Fermi level, and states are counted down to −12 eV. A shell may have gaps between its marks, so its centre is a mean and needn't be a level. Weight in a distant band can pull a mark far out, and the centre too.", "Densities of states are of both spins, and are converged to about 5%, except beside narrow peaks and in dips. Those at the Fermi level are averaged over about 0.1 eV, so beside a steep edge they take in its tail.", "The rest of the states lies in shells that aren't named, such as most elements' outer s, or in no orbital, as between the atoms. Most metals' empty p shells aren't projected on, so their neighbours' counts and shares take in part of that weight.", "The empty d shell of Sr is projected on for the shares, and not for the counts.", "The d shells of Sr and Sc are wide enough to take in part of the neighbours' states, so their weight in the filled states and at the Fermi level can be too high.", "The remaining notes are on the crystal's structure and ground state.", "r²SCAN can give a metal moments that are too large, or that the real one lacks, and can choose the wrong order."], "caution": "The crystal's structure or ground state is in some doubt; see the notes after the results.", "values": {"filled_shells": {"Sc 3d": {"electrons_per_atom": 1.1, "centre_eV": -3.1, "lower_mark_eV": -5.5, "upper_mark_eV": -1.0}, "B 2p": {"electrons_per_atom": 1.0, "centre_eV": -4.18, "lower_mark_eV": -4.9, "upper_mark_eV": -3.1}, "O 2p": {"electrons_per_atom": 4.9, "centre_eV": -2.58, "lower_mark_eV": -5.3, "upper_mark_eV": -0.7}}, "states_at_the_fermi_level_per_eV_per_atom": 0.57, "mean_states_per_eV_per_atom_in_ranges_from_the_fermi_level": {"−1.5 to 0 eV": 0.71, "−0.3 to 0 eV": 0.33, "0 to 0.3 eV": 0.33, "0 to 1.5 eV": 0.067}, "shares_at_the_fermi_level_percent": {"O 2p": 94, "Sc 3d": 2, "Sr 4d": 1, "the rest": 2}, "states_at_the_fermi_level_per_eV_per_atom_of_its_element": {"Sr 4d": 0.063, "Sc 3d": 0.14, "B 2p": 0.01, "O 2p": 0.9}}, "structure": {"cell": {"a": 5.024, "c": 16.76}, "sites": [["Sr", "3a", 0, 0, 0], ["Sc", "3b", 0, 0, 0.5], ["B", "6c", 0, 0, 0.2399], ["O", "18f", 0.0391, 0.4253, 0.9081]], "relaxed_in": "r²SCAN", "starting_structure": "a calculated one from the Alexandria database"}, "ground_state": {"method": "r²SCAN", "program": "our DFT code", "energy_above_hull_meV_per_atom": 101, "magnetic_order": "ferromagnetic", "kind_of_order_is_decided_in_this_method": false}, "notes_on_the_results": {"notes": ["Within 1.5 eV of the Fermi level the density of states, per eV and atom and averaged over about 0.1 eV, is highest (1.17) at −0.75 eV. It stays above half of that from −2.28 to −0.58 eV, which reaches beyond those 1.5 eV. Within 1.5 eV of the Fermi level it is lowest (0.000) at the upper end of that range.", "The remaining notes are on the crystal's structure and ground state.", "The magnetic order is undecided, since a rougher run with opposed spins, which are slight within the atomic spheres, ended near or below parallel spins and wasn't followed up.", "The crystal's carriers and moments are those of holes in its anions' p bands. A functional without exact exchange spreads such holes too far, and so can a hybrid on the same symmetric structure. A real crystal would probably trap them, on single anions or in bonds between two, and not be a magnetic metal."]}, "run_times": {"this_property": ["Our DFT code, r²SCAN single point with density of states, 2 runs (10 atoms, 9×9×9 k-mesh, 16×16×16 k-mesh for the density of states, spin-polarised): 38 to 62 s each on 16 vCPUs (AMD EPYC).", "Of these, the runs added for the analysis of the shells (methods run: r²SCAN) used 10 vCPU-minutes.", "Of these, the runs added for the analysis of the Fermi level (methods run: r²SCAN) used 17 vCPU-minutes.", "A calculation may also rest on runs that weren't added for it."]}}